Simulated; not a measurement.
{"formula": "Ca2Fe2CP2", "space_group": "C2/m", "property": "Bader charges", "method": {"name": "r²SCAN, with Bader's analysis of the density", "program": "our DFT code", "known_error": "In our tests on over 100 crystals, our DFT code's and VASP's mean charges of an element differed by 0.01 e in the median, and by about 0.3 e at most, in perchlorates, where our DFT code's match a calculation with all the electrons."}, "notes": ["A Bader charge is not an oxidation state: in a salt it's usually smaller, and in an alloy it also counts how the atoms share the space.", "Our own script averages the atoms' charges, and gives any maximum of the density on a bond between two like atoms of a non-metal or metalloid to those atoms.", "Electrons between the atoms, as in an electride, count as an atom's unless the density has a maximum there.", "The remaining notes are on the crystal's structure and ground state.", "r²SCAN puts the magnetic metals Cr, Fe and Co too low in energy beside many of their compounds, so one that has been made can seem unstable, most of all where that element is among its competing phases.", "r²SCAN can give a metal moments that are too large, or that the real one lacks, and can choose the wrong order."], "caution": "The crystal's structure or ground state is in some doubt; see the notes after the results.", "structure": {"cell": {"a": 10.726, "b": 3.792, "c": 6.737, "beta": 124.77}, "sites": [["Ca", "4i", 0.4411, 0, 0.6937], ["Fe", "4i", 0.1868, 0, 0.0703], ["C", "2a", 0, 0, 0], ["P", "4i", 0.1884, 0, 0.7387]], "relaxed_in": "r²SCAN", "starting_structure": "a calculated one from the Alexandria database"}, "values": {"mean_charges_e": {"Ca": 1.42, "Fe": 0.43, "C": -1.32, "P": -1.19}, "mean_basin_volumes_Å3": {"Ca": 13.0, "Fe": 11.8, "C": 14.6, "P": 24.1}}, "ground_state": {"method": "r²SCAN", "program": "our DFT code", "energy_above_hull_meV_per_atom": 83, "magnetic_order": "antiferromagnetic"}, "notes_on_the_results": {"notes": ["The remaining notes are on the crystal's structure and ground state.", "In its magnetic order, a distortion shifts atoms by up to 0.01 Å, which is averaged out in the structure that is given."]}, "run_times": {"this_property": ["Our DFT code, r²SCAN single point with Bader charges (28 atoms, 240 k-points, spin-polarised): 1.9 min on 16 vCPUs (AMD EPYC)."]}}